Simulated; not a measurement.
{"material": "amorphous SiO₂/largely crystalline HfO₂ with an oxide layer of In, at 3.6×10¹⁴ cations/cm²", "family": "thinner and thicker dipole layers between amorphous silica and largely crystalline hafnia", "design": {"dopant": "In", "codopant": null, "share": 50, "cations": 4}, "added_cations_1e14_per_cm2": {"In": 3.63}, "method": "Learned potentials made this structure. NEP89 quenched the two films, and PET-MAD relaxed them, and then, with every mass set to 25 u, melted the middle of the stack at 5000 K, held it at 3200 K for 4.5 ps, cooled it to 1400 K in 9 ps and then to 100 K, and relaxed it. r²SCAN at 500 eV (PAW, Γ point, dipole correction) then relaxed it for up to 12 steps, towards 0.12 eV/Å. Atoms tagged 0 stayed where the potentials put them, and those tagged 2 moved as one body. The undoped stacks' and crystalline oxides' values were calculated beforehand in the DFT code, with the same PAW files. A threshold shift is the vacuum step of a blank, which is the same stack with a layer of HfO₂, less this stack's. The blank's layer has as many cations as this one. What HSE06 adds to the blank is taken from a blank with eight. No cell was tested for whether bonds still join the silica to the hafnia.", "check_against_measurements": "At this dose the method failed its check. With La, Al and Y, mean shifts from the blank were 0.165 V off, where predicting no shift gives 0.166, though the three came out in the measured order. From the stack with no layer, which wasn't the check's zero, they were 0.05 V off. The measured values were interpolated or scaled from other doses, and the other elements and quantities are unchecked at this one. No measured shift was compared for In.", "limits": "There is no silicon channel, gate metal or fixed charge, and the layer was put at the interface by hand. The potentials have no explicit long-range electrostatics. PET-MAD's energies favour large dipoles more than r²SCAN's do, so it probably exaggerates differences between layers. The slab's free faces can set its gap. The melt's height is fixed by an assumed volume for each oxide, which the added thickness mostly repeats.", "note": "This is one small glass. Its step scatters from glass to glass by 0.6 to 1.2 V, depending on the layer, so only the mean of many is a prediction. A state's shares are as the DFT code divides it among the atoms, and another division would give other shares.", "zero_of_the_shifts": "The blank only adds HfO₂ to HfO₂, which should shift nothing, yet its vacuum step lies 0.21 ± 0.05 V from that of the stack with no layer, for an unknown cause. So the zero of these shifts is unsure by about that much, and those from the blank were mostly more negative than the measured ones. This layer's mean shift is negative from the blank and positive from the stack with no layer, so the calculation doesn't show which way it moves a threshold.", "threshold_shift_of_all_cells_V": {"mean": -0.152, "standard_error": 0.062, "cells": 127, "mean_from_the_stack_with_no_layer": 0.06}, "r2SCAN": {"vacuum_step_hafnia_less_silica_eV": -1.61, "slab_gap_eV": 3.625, "highest_filled_state_shares": {"O": 0.95, "Si": 0.0, "Hf": 0.04, "In": 0.01}, "lowest_empty_state_shares": {"O": 0.54, "Si": 0.0, "Hf": 0.14, "In": 0.32}, "threshold_shift_V": -0.003, "largest_force_left_eV_per_angstrom": 0.119, "dopants": {"In": {"effective_coordination_number": 4.37, "oxygen_bond_angstrom": 2.11, "share_of_its_oxygens_on_Si": 0.19, "share_of_its_oxygens_on_Hf": 0.81}}, "Si_O_Si_bridges": 46, "oxygens_on_one_Si": 4, "O_O_bonds": 0}, "structure_from_the_learned_potentials": {"cell_angstrom": [10.5, 10.5, 28.0], "elements": "O O O O O O Si O O O O Si O Si O O O O O O Si Si O O O Si O O Si Si O O Si O O O Si Si O O O Si O Si O Si O O O O O Si Si Si O O Si Si O Si O Si O Si O O O Si O O O Si O Hf Hf O O Hf O Hf Hf O O Hf O O Hf O O O O O Hf Hf Hf O O O O O O Hf O Hf O O O Hf O Hf O Hf Hf Hf O O Hf O O O O O O Hf O O O O O O O O Hf O O O Hf Hf O O Hf Hf O O O O O In O In O In In O", "tags": "0111001010010010101010111001010000101100101101000110011100100100110111011222112211222222211111112221222212221112211111212111122211211221212221111111111111", "positions_angstrom": [[5.513, 0.102, 5.648], [9.719, 0.62, 9.951], [10.223, 6.394, 12.217], [6.306, 7.138, 10.331], [1.048, 9.253, 6.411], [4.401, 6.578, 8.536], [4.35, 3.499, 9.775], [0.268, 1.223, 5.607], [5.855, 0.944, 12.945], [9.171, 1.807, 7.593], [7.974, 6.078, 5.479], [3.37, 2.534, 12.157], [6.774, 4.021, 6.457], [9.333, 6.546, 8.22], [8.167, 0.265, 12.06], [2.059, 8.61, 8.725], [9.591, 8.807, 11.208], [5.366, 3.629, 8.539], [9.234, 6.627, 9.825], [2.837, 3.448, 9.098], [5.115, 7.687, 9.417], [8.251, 4.642, 6.257], [4.782, 4.731, 10.765], [7.862, 6.973, 12.237], [6.733, 4.301, 12.799], [6.03, 10.327, 8.662], [4.247, 4.987, 6.494], [6.301, 0.134, 10.238], [10.263, 1.562, 8.745], [2.484, 8.656, 10.301], [8.074, 7.434, 7.666], [4.642, 2.486, 6.24], [9.298, 1.867, 5.973], [9.106, 3.44, 5.535], [0.27, 0.389, 12.446], [2.879, 0.58, 6.147], [6.571, 0.005, 11.868], [1.27, 6.11, 11.738], [4.71, 0.629, 8.121], [7.489, 8.835, 5.552], [2.896, 1.243, 13.019], [4.408, 0.924, 6.531], [1.782, 7.518, 11.17], [1.861, 0.029, 12.626], [7.22, 0.104, 7.608], [5.254, 4.738, 12.35], [5.75, 8.758, 8.425], [9.016, 5.047, 7.646], [2.831, 7.26, 6.591], [1.931, 2.992, 11.525], [2.237, 10.031, 11.109], [1.318, 0.357, 6.527], [1.547, 7.996, 7.318], [1.545, 3.623, 10.086], [4.14, 3.705, 13.009], [1.25, 5.174, 10.409], [7.268, 7.373, 6.232], [4.265, 6.544, 6.914], [6.174, 8.956, 12.316], [5.257, 3.793, 6.926], [1.049, 0.831, 8.064], [6.291, 7.409, 11.916], [5.643, 7.14, 6.272], [7.098, 10.354, 5.996], [4.316, 2.24, 10.832], [4.075, 8.412, 10.397], [0.276, 7.023, 7.6], [9.597, 10.431, 11.413], [5.265, 6.404, 12.66], [0.249, 2.958, 9.409], [8.124, 0.929, 5.335], [9.212, 7.252, 11.308], [9.064, 1.816, 18.003], [0.407, 1.874, 22.235], [0.408, 7.129, 22.233], [5.66, 3.028, 22.656], [0.275, 4.688, 16.823], [5.65, 4.373, 16.574], [9.161, 8.279, 22.657], [9.158, 9.714, 21.129], [0.305, 0.404, 18.259], [5.548, 6.433, 17.66], [2.152, 8.277, 22.659], [7.407, 7.131, 22.238], [7.407, 0.625, 20.648], [3.907, 0.625, 20.646], [2.158, 4.463, 21.136], [5.658, 8.278, 22.665], [9.158, 5.837, 22.606], [5.533, 9.717, 19.008], [0.839, 1.85, 16.895], [2.105, 6.946, 18.065], [7.246, 10.223, 18.084], [2.318, 8.932, 15.714], [9.618, 2.929, 16.246], [1.851, 3.48, 15.024], [7.411, 3.351, 20.841], [3.908, 5.876, 20.651], [0.411, 5.868, 20.653], [6.109, 5.767, 15.252], [0.409, 3.342, 20.844], [3.907, 7.127, 22.237], [5.655, 0.587, 22.603], [2.156, 9.712, 21.128], [6.615, 9.999, 16.114], [0.408, 8.592, 20.835], [2.16, 5.835, 22.607], [5.659, 4.468, 21.132], [0.47, 9.552, 16.739], [3.624, 5.824, 18.449], [2.121, 10.144, 18.976], [5.657, 9.716, 21.134], [9.161, 4.466, 21.135], [2.943, 2.426, 16.299], [5.045, 2.618, 15.686], [9.021, 4.57, 19.079], [0.977, 5.212, 14.823], [9.566, 7.031, 18.116], [2.156, 3.024, 22.664], [5.897, 4.294, 18.896], [3.908, 3.35, 20.847], [3.668, 4.571, 16.871], [7.328, 8.194, 17.643], [6.097, 7.759, 16.078], [8.067, 7.402, 15.134], [9.156, 0.584, 22.601], [3.908, 8.599, 20.848], [0.407, 0.618, 20.65], [3.182, 0.275, 16.483], [9.129, 9.904, 18.929], [7.406, 5.877, 20.653], [4.142, 8.168, 15.848], [0.498, 5.686, 18.49], [9.158, 3.026, 22.661], [5.656, 5.836, 22.606], [2.049, 9.502, 13.864], [7.408, 1.881, 22.231], [3.91, 0.446, 18.466], [7.407, 8.599, 20.847], [2.156, 0.582, 22.6], [3.907, 1.877, 22.232], [7.51, 2.955, 18.687], [2.164, 4.594, 19.107], [1.933, 5.581, 13.076], [3.412, 2.268, 18.21], [9.608, 4.536, 14.566], [6.258, 1.526, 18.133], [9.677, 7.971, 16.281], [7.671, 3.882, 16.879], [7.621, 6.347, 18.614], [1.022, 7.218, 15.445], [6.508, 1.253, 14.871], [7.878, 5.525, 14.022], [8.454, 1.852, 15.163]]}, "structure_after_r2SCAN": {"cell_angstrom": [10.5, 10.5, 28.0], "elements": "O O O O O O Si O O O O Si O Si O O O O O O Si Si O O O Si O O Si Si O O Si O O O Si Si O O O Si O Si O Si O O O O O Si Si Si O O Si Si O Si O Si O Si O O O Si O O O Si O Hf Hf O O Hf O Hf Hf O O Hf O O Hf O O O O O Hf Hf Hf O O O O O O Hf O Hf O O O Hf O Hf O Hf Hf Hf O O Hf O O O O O O Hf O O O O O O O O Hf O O O Hf Hf O O Hf Hf O O O O O In O In O In In O", "tags": "0111001010010010101010111001010000101100101101000110011100100100110111011222112211222222211111112221222212221112211111212111122211211221212221111111111111", "positions_angstrom": [[5.513, 0.102, 5.648], [9.707, 0.598, 9.928], [10.303, 6.373, 12.206], [6.322, 7.068, 10.279], [1.048, 9.253, 6.411], [4.401, 6.578, 8.536], [4.336, 3.486, 9.758], [0.268, 1.223, 5.607], [5.774, 0.832, 12.862], [9.171, 1.807, 7.593], [7.974, 6.078, 5.479], [3.373, 2.49, 12.136], [6.774, 4.021, 6.457], [9.333, 6.546, 8.22], [8.166, 0.248, 12.047], [2.059, 8.61, 8.725], [9.606, 8.786, 11.222], [5.366, 3.629, 8.539], [9.282, 6.616, 9.82], [2.837, 3.448, 9.098], [5.13, 7.678, 9.409], [8.251, 4.642, 6.257], [4.666, 4.75, 10.736], [7.912, 6.868, 12.168], [6.714, 4.189, 12.548], [6.03, 10.327, 8.662], [4.247, 4.987, 6.494], [6.322, 0.127, 10.216], [10.263, 1.562, 8.745], [2.519, 8.656, 10.277], [8.074, 7.434, 7.666], [4.642, 2.486, 6.24], [9.298, 1.867, 5.973], [9.106, 3.44, 5.535], [0.273, 0.385, 12.407], [2.879, 0.58, 6.147], [6.585, -0.055, 11.823], [1.342, 6.091, 11.685], [4.71, 0.629, 8.121], [7.489, 8.835, 5.552], [2.894, 1.185, 12.993], [4.408, 0.924, 6.531], [1.834, 7.514, 11.155], [1.855, -0.009, 12.545], [7.22, 0.104, 7.608], [5.224, 4.698, 12.278], [5.75, 8.758, 8.425], [9.016, 5.047, 7.646], [2.831, 7.26, 6.591], [1.933, 2.95, 11.501], [2.229, 10.056, 11.017], [1.318, 0.357, 6.527], [1.547, 7.996, 7.318], [1.545, 3.606, 10.074], [4.141, 3.665, 12.988], [1.262, 5.164, 10.36], [7.268, 7.373, 6.232], [4.265, 6.544, 6.914], [6.265, 8.877, 12.248], [5.257, 3.793, 6.926], [1.049, 0.831, 8.064], [6.357, 7.33, 11.861], [5.643, 7.14, 6.272], [7.098, 10.354, 5.996], [4.329, 2.226, 10.811], [4.108, 8.417, 10.4], [0.276, 7.023, 7.6], [9.59, 10.416, 11.392], [5.312, 6.358, 12.629], [0.239, 2.953, 9.41], [8.124, 0.929, 5.335], [9.27, 7.222, 11.305], [9.072, 1.59, 17.797], [0.286, 1.526, 21.936], [0.287, 6.781, 21.934], [5.539, 2.68, 22.357], [0.189, 4.42, 16.55], [5.532, 4.063, 16.342], [9.04, 7.931, 22.359], [9.037, 9.366, 20.83], [0.205, 0.129, 18.008], [5.407, 6.098, 17.417], [2.031, 7.929, 22.36], [7.286, 6.783, 21.939], [7.286, 0.277, 20.349], [3.786, 0.277, 20.347], [2.037, 4.115, 20.837], [5.537, 7.93, 22.366], [9.037, 5.489, 22.307], [5.389, 9.393, 18.732], [0.784, 1.556, 16.628], [1.986, 6.663, 17.82], [7.126, 9.843, 17.849], [2.228, 8.658, 15.482], [9.591, 2.625, 15.951], [1.686, 3.18, 14.74], [7.29, 3.003, 20.542], [3.787, 5.528, 20.352], [0.29, 5.52, 20.354], [6.046, 5.458, 15.05], [0.288, 2.994, 20.545], [3.786, 6.779, 21.938], [5.534, 0.239, 22.304], [2.035, 9.364, 20.829], [6.506, 9.62, 15.882], [0.286, 8.244, 20.536], [2.039, 5.487, 22.308], [5.538, 4.12, 20.833], [0.374, 9.305, 16.47], [3.493, 5.518, 18.171], [2.012, 9.822, 18.688], [5.536, 9.368, 20.835], [9.04, 4.118, 20.836], [2.824, 2.152, 16.03], [4.931, 2.316, 15.484], [8.909, 4.26, 18.787], [0.895, 4.955, 14.584], [9.452, 6.737, 17.846], [2.035, 2.676, 22.365], [5.782, 3.929, 18.6], [3.787, 3.002, 20.548], [3.526, 4.276, 16.573], [7.171, 7.838, 17.445], [5.976, 7.443, 15.848], [7.972, 7.13, 14.949], [9.036, 0.236, 22.303], [3.788, 8.251, 20.55], [0.286, 0.27, 20.351], [3.094, -0.014, 16.217], [9.03, 9.596, 18.633], [7.286, 5.529, 20.355], [4.025, 7.858, 15.648], [0.395, 5.409, 18.214], [9.037, 2.678, 22.362], [5.535, 5.488, 22.307], [2.023, 9.35, 13.674], [7.287, 1.533, 21.932], [3.791, 0.137, 18.174], [7.286, 8.251, 20.548], [2.035, 0.234, 22.301], [3.786, 1.529, 21.933], [7.438, 2.623, 18.378], [2.038, 4.274, 18.808], [2.021, 5.485, 12.978], [3.331, 1.964, 17.937], [9.548, 4.223, 14.29], [6.228, 1.176, 17.778], [9.591, 7.728, 16.042], [7.575, 3.562, 16.586], [7.525, 5.979, 18.314], [0.918, 6.97, 15.216], [6.414, 0.949, 14.797], [7.848, 5.286, 13.85], [8.388, 1.47, 15.012]]}, "run_times": ["melt and quench of 2 cells with the learned potential PET-MAD, 64 runs (154 atoms): 1,990 to 5,156 s each on 4 vCPUs (AMD EPYC, Intel Xeon).", "r²SCAN relaxation, 127 runs (154 atoms): 94 to 569 s each on 16 vCPUs (AMD EPYC, Intel Xeon).", "HSE06 single point, 4 runs (154 atoms): 332 to 412 s each on 16 vCPUs (AMD EPYC)."]}